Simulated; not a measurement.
{"formula": "Ba4AsPO", "space_group": "Cmcm", "property": "band gap", "method": {"name": "HSE06, without phonons or spin–orbit coupling, but for the values that name the coupling", "program": "dft", "known_error": "In our tests on 150 semiconductors to which it gave 1 to 4 eV, HSE06 missed the measured gap by 0.3 eV on average, and was up to about 1 eV too narrow in ionic ones."}, "notes": ["In our tests on 16 gaps under 4 eV, HSE06 with the coupling was 0.2 eV narrower than measured on average, and it can be 1 eV narrower in an ionic crystal.", "Coordinates of k are in the reciprocal axes of the conventional cell."], "values": {"band_gap_eV": 1.26, "gap_type": "direct", "valence_top_at": "zone-boundary point k = (0, 1, 0)", "conduction_bottom_at": "zone-boundary point k = (0, 1, 0)", "least_direct_gap_eV": 1.26, "band_gap_with_spin_orbit_eV": 1.21}, "structure": {"cell": {"a": 7.232, "b": 17.072, "c": 7.236}, "sites": [["Ba", "4c", 0, 0.0708, 0.25], ["Ba", "4c", 0, 0.4232, 0.25], ["Ba", "8d", 0.25, 0.25, 0], ["As", "4c", 0, 0.6135, 0.25], ["P", "4c", 0, 0.8847, 0.25], ["O", "4c", 0, 0.2551, 0.25]], "relaxed_in": "r²SCAN+rVV10", "starting_structure": "a calculated one from the Alexandria database"}, "ground_state": {"method": "r²SCAN+rVV10", "program": "dft", "energy_above_hull_meV_per_atom": 8, "band_gap_eV": 0.93, "magnetic_order": "none"}, "notes_on_the_results": {"notes": ["The gap with spin–orbit coupling is HSE06's, less the 0.05 eV that the coupling takes from the gap in r²SCAN on this structure."]}, "run_times": {"this_property": ["HSE06 single point with band energies (14 atoms, 36 k-points, bands at 4 k-points): 43 s on 16 vCPUs (AMD EPYC).", "r²SCAN single point, 2 runs (14 atoms): 14 s (24 k-points) and 21 s (90 k-points) on 4 vCPUs (AMD EPYC).", "r²SCAN single point with band energies (14 atoms, 24 k-points, bands at 48 k-points): 12 s on 16 vCPUs (AMD EPYC).", "r²SCAN single point with band energies (14 atoms, 24 k-points, bands at 4 k-points): 13 s on 4 vCPUs (AMD EPYC).", "r²SCAN+SOC single point with band energies (14 atoms, 24 k-points, with a search for the band edges over many further k-points): 28 s on 16 vCPUs (AMD EPYC).", "Together these used 25 vCPU-minutes.", "Of these, the runs added for a study of the band edges with spin–orbit coupling (methods run: r²SCAN, r²SCAN+SOC) used 14 vCPU-minutes.", "A calculation may also rest on runs that weren't added for it."]}}